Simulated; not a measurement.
{"material": "Ca on InAlP₂(001)", "family": "semiconductors under one contact", "design": {"semiconductor": "InAlP2", "face": "(001)", "contact": "Ca"}, "name": "Ca on InAlP₂(001)", "semiconductor": "InAlP2", "semiconductor_face": "(001)", "contact": "Ca", "contact_structure": "fcc", "contact_space_group": "Fm-3m", "spin": "none, so any magnetic order is left out", "terminating_element": null, "segregated_element": null, "method": "Periodic cells of alternating semiconductor and contact, each with two interfaces and its own orientation of the contact, which takes the strain. The learned potential PET-MAD chose each cell's endings and arrangement. Our DFT code then relaxed all but the semiconductor's middle in r²SCAN (with that build's own PAW datasets, at 480 eV). That build's own runs of the bulk crystals set its energies and levels against tables of the crystals' lattices, energies of formation and HSE06 band edges. Those tables and the comparison with measurements were made beforehand, with older builds of our DFT code. A barrier joins r²SCAN's Fermi level to the bulk's HSE06 band edges through the electrostatic potential in that middle, with spin–orbit coupling in the valence edge. It and the interface energy are means of the cell's two interfaces. The interface energy is against the bulk semiconductor and the strained contact, whose strain energy is the learned potential's, at the chemical potentials given, which are in the middle of any range that is left free, and against the pure element for any added atoms. That with no reservoir has each cell at the potentials that favour it least, of those that the two crystals allow with the difference between the two mixed elements held as given. A relaxation has settled once its forces are under 0.12 eV/Å and the next step promises under 0.03 eV, or once they are under 0.35 eV/Å and two steps have gained under 0.03 eV.", "check_against_measurements": {"summary": "The calculated electron barriers were compared with 84 published values, for cleanly laid metals and a few silicides on 16 semiconductors, and their difference between two semiconductors under one contact was 0.42 eV off (root mean square), or 0.38 eV without two partly finished cases. Diamond, SiC, GaN and ZnO were then set aside, as their barriers had been 0.6 to 1.2 eV off in separate checks of changing the contact, and on the other eleven it was 0.30 eV off, against 0.58 eV for predicting none, with barriers that were 0.16 eV too low on average, and nearly 0.4 eV on ZnS, ZnTe and CdTe. The difference between two contacts on one III–V crystal was worse than predicting none, and so was that between two nitrides or other such compounds on Si or Ge. On Ge, counting a later comparison, six of the seven contacts that were calculated under 0.35 eV measure 0.49 to 0.60. The ordered alloys, InAs, GaSb, AlSb, AlP, BP, BAs, BeTe, CdSe, the polar faces of CdS, compound contacts on any of these but Si and Ge, hole barriers, interface energies and the effect of changing the face are unchecked.", "properties": {"electron barrier": {"bar": "missed, with an error in a change of 0.42 eV, against a bar of 0.40 and 1.50 for predicting no change, once two partly finished cases are counted", "least_change_taken_as_resolved": "0.45 eV"}}, "failed": {"a barrier's change between two contacts on one III–V crystal": "an error in a change of 0.22 eV, against a bar of 0.40 and 0.17 for predicting no change", "a barrier's change between two nitrides or other such compounds on Si or Ge": "an error in a change of 0.36 eV, against a bar of 0.40 and 0.26 for predicting no change"}}, "notes": ["every interface is clean and at 0 K; the search lets the outer 3 to 4 Å of each crystal mix, which for a reactive metal can take up most or all of the contact, as that may be only 11 Å thick", "the search is short and can miss the lowest arrangement, and the barriers have no image lowering or band bending", "the k-mesh is shifted to leave out the zone's centre, so states at a band's very edge aren't sampled; a negative barrier means that the Fermi level lies in the band, and its size is rough", "VASP supplied the band edges' small steps from the k-mesh to the true extrema, and the spin–orbit shift", "the two mixed elements' chemical potentials differ as the energies of formation of InP and AlP do, or as nearly as the contact allows", "InAlP₂ is an ordered crystal, which stands for the alloy with equal parts"], "caution": "Some of these results are doubtful; see the notes after them.", "electron_barrier_eV": 0.28, "hole_barrier_eV": 1.95, "hse06_band_gap_eV": 2.23, "interface_energy_J_per_m2": -2.39, "interface_energy_with_no_reservoir_J_per_m2": -2.27, "values_are": "means over the cells", "cells_without_a_result": 0, "barrier_standard_error_eV": 0.13, "barrier_standard_error_is": "from the difference between a cell's two interfaces", "chemical_potentials_against_the_elements_eV": {"In": -0.36, "Al": -1.1, "P": -0.36, "Ca": 0.0}, "cells": [{"contact_face": "(100)", "contact_strains_percent": [1.9, 1.9], "area_angstrom2": 80.5, "formula": "Al20Ca30In24P47", "electron_barrier_eV": 0.29, "hole_barrier_eV": 1.95, "interface_energy_J_per_m2": -2.47, "rough_electron_barriers_at_the_semiconductors_upper_and_lower_faces_from_the_field_in_its_middle_eV": [0.43, 0.14], "k_mesh": [4, 4, 1], "largest_force_eV_per_angstrom": 0.047, "relaxation_settled": true, "thickest_mixed_layer_angstrom": 5.2, "contact_atoms": 30, "contact_atoms_over_3.6_angstrom_from_the_semiconductors": 1, "structure_from_the_learned_potential": {"lattice_angstrom": [[4.012, 8.024, 0.0], [-8.024, 4.012, 0.0], [0.172, 5.137, 38.092]], "species": ["Ca", "P", "P", "Ca", "Ca", "P", "Ca", "Ca", "P", "P", "Ca", "Ca", "P", "Ca", "Ca", "Ca", "In", "In", "In", "In", "In", "P", "P", "P", "P", "P", "Al", "Al", "Al", "Al", "Al", "P", "P", "P", "P", "P", "In", "In", "In", "In", "In", "P", "P", "P", "P", "P", "Al", "Al", "Al", "Al", "Al", "P", "P", "P", "P", "P", "In", "In", "In", "In", "In", "P", "P", "P", "P", "P", "Al", "Al", "Al", "Al", "Al", "P", "P", "P", "P", "P", "In", "In", "In", "In", "In", "P", "P", "P", "P", "P", "Al", "Al", "Al", "Al", "Al", "P", "P", "P", "P", "P", "Ca", "Ca", "Ca", "Ca", "Ca", "In", "In", "P", "In", "Ca", "Ca", "In", "Ca", "Ca", "Ca", "Ca", "Ca", "Ca", "Ca", "Ca", "Ca", "Ca", "Ca", "Ca", "Ca"], "cartesian_positions_angstrom": [[3.32, 7.384, -13.953], [0.583, 7.808, -14.807], [-4.309, 3.958, -15.52], [0.671, 4.879, -14.416], [-5.353, 5.488, -13.096], [-0.087, 2.162, -13.836], [-1.704, 9.561, -15.014], [-2.854, 2.812, -13.148], [3.476, 4.273, -14.622], [-2.334, 5.608, -12.157], [-7.617, 4.042, -10.56], [-0.195, 7.682, -12.059], [-1.762, 10.49, -12.157], [-0.336, 3.837, -10.989], [-3.791, 8.297, -11.969], [-4.009, 4.027, -10.222], [-2.261, 1.424, -10.117], [-5.792, 6.623, -10.006], [1.995, 5.956, -10.292], [-2.036, 6.563, -9.641], [-1.917, 9.382, -9.623], [-4.037, 6.03, -8.192], [-0.026, 2.019, -8.531], [-3.942, 2.008, -8.21], [-4.1, 10.062, -8.434], [0.1, 5.984, -8.433], [-8.028, 4.052, -7.091], [-0.008, 3.993, -7.11], [-4.035, 8.098, -6.972], [0.065, 7.963, -6.982], [-4.0, 4.004, -6.857], [-6.07, 4.009, -5.702], [1.971, 4.024, -5.718], [2.058, 8.024, -5.704], [-1.948, 4.013, -5.699], [-1.982, 8.024, -5.707], [-2.006, 10.03, -4.14], [-6.018, 6.018, -4.14], [2.006, 6.018, -4.14], [-2.006, 2.006, -4.14], [-2.006, 6.018, -4.14], [-0.0, 10.03, -2.588], [-4.012, 6.018, -2.588], [-4.012, 10.03, -2.588], [-0.0, 2.006, -2.588], [0.0, 6.018, -2.588], [-4.012, 4.012, -1.294], [-4.012, 8.024, -1.294], [0.0, 0.0, -1.294], [0.0, 4.012, -1.294], [0.0, 8.024, -1.294], [-6.018, 4.012, 0.0], [2.006, 4.012, 0.0], [2.006, 8.024, 0.0], [-2.006, 4.012, 0.0], [-2.006, 8.024, 0.0], [-2.006, 10.03, 1.552], [-6.018, 6.018, 1.552], [2.006, 6.018, 1.552], [-2.006, 2.006, 1.552], [-2.006, 6.018, 1.552], [-0.0, 10.03, 3.104], [-4.012, 6.018, 3.104], [-4.012, 10.03, 3.104], [-0.0, 2.006, 3.104], [0.0, 6.018, 3.104], [-4.012, 4.012, 4.398], [-4.012, 8.024, 4.398], [0.0, 0.0, 4.398], [0.0, 4.012, 4.398], [0.0, 8.024, 4.398], [-6.022, 3.982, 5.707], [2.009, 4.022, 5.693], [2.01, 7.998, 5.716], [-2.009, 4.008, 5.702], [-2.001, 8.014, 5.708], [-1.968, 6.003, 7.249], [-2.036, 10.001, 7.261], [-6.006, 6.016, 7.19], [-2.031, 2.005, 7.225], [2.02, 6.003, 7.281], [0.009, 2.035, 8.745], [0.021, 5.954, 8.852], [-4.009, 5.991, 8.777], [-4.006, 9.976, 8.895], [-0.017, 10.026, 8.813], [-0.032, 3.925, 10.158], [-3.938, 4.031, 10.068], [-4.06, 12.114, 10.004], [-0.0, 8.001, 10.032], [-4.049, 7.892, 10.159], [1.951, 3.911, 11.712], [-2.006, 3.987, 11.548], [-6.031, 4.11, 11.415], [2.022, 8.036, 11.436], [-2.028, 8.006, 11.623], [-0.015, 6.043, 12.433], [-3.787, 1.928, 12.398], [-0.041, 1.931, 12.89], [-4.152, 10.045, 12.218], [-4.018, 5.829, 12.87], [-6.001, 3.408, 14.016], [0.678, 7.427, 15.801], [-6.03, 5.566, 15.514], [-1.379, 5.156, 15.274], [-2.0, 8.326, 14.636], [1.846, 4.381, 15.012], [-0.496, 2.573, 16.544], [-3.718, 3.08, 16.137], [-4.17, 11.172, 16.19], [-3.684, 6.577, 17.038], [-1.726, 9.333, 18.749], [1.799, 8.702, 18.614], [-3.554, 4.314, 20.345], [1.58, 1.104, 18.4], [-0.267, 5.52, 18.313], [-2.563, 11.381, 22.397], [-0.41, 2.642, 20.93], [-1.826, 7.181, 21.821], [2.945, 4.514, 19.871], [1.73, 7.084, 21.867]]}, "structure_relaxed_in_r2scan": {"lattice_angstrom": [[4.012, 8.024, 0.0], [-8.024, 4.012, 0.0], [0.162, 5.08, 37.979]], "species": ["Ca", "P", "P", "Ca", "Ca", "P", "Ca", "Ca", "P", "P", "Ca", "Ca", "P", "Ca", "Ca", "Ca", "In", "In", "In", "In", "In", "P", "P", "P", "P", "P", "Al", "Al", "Al", "Al", "Al", "P", "P", "P", "P", "P", "In", "In", "In", "In", "In", "P", "P", "P", "P", "P", "Al", "Al", "Al", "Al", "Al", "P", "P", "P", "P", "P", "In", "In", "In", "In", "In", "P", "P", "P", "P", "P", "Al", "Al", "Al", "Al", "Al", "P", "P", "P", "P", "P", "In", "In", "In", "In", "In", "P", "P", "P", "P", "P", "Al", "Al", "Al", "Al", "Al", "P", "P", "P", "P", "P", "Ca", "Ca", "Ca", "Ca", "Ca", "In", "In", "P", "In", "Ca", "Ca", "In", "Ca", "Ca", "Ca", "Ca", "Ca", "Ca", "Ca", "Ca", "Ca", "Ca", "Ca", "Ca", "Ca"], "cartesian_positions_angstrom": [[3.226, 7.404, -14.016], [0.511, 7.87, -14.745], [-4.245, 3.988, -15.459], [0.644, 4.88, -14.445], [-5.367, 5.39, -13.102], [-0.075, 2.163, -13.745], [-1.72, 9.656, -14.952], [-2.825, 2.765, -13.171], [3.452, 4.286, -14.621], [-2.365, 5.631, -12.111], [-7.634, 4.014, -10.562], [-0.228, 7.706, -12.042], [-1.726, 10.435, -12.055], [-0.308, 3.836, -11.024], [-3.862, 8.309, -11.935], [-4.004, 4.013, -10.217], [-2.238, 1.451, -10.06], [-5.814, 6.571, -9.95], [1.965, 6.014, -10.259], [-2.043, 6.56, -9.61], [-1.911, 9.376, -9.577], [-4.049, 6.019, -8.15], [-0.022, 2.017, -8.492], [-3.932, 2.001, -8.163], [-4.086, 10.06, -8.397], [0.096, 5.97, -8.381], [-8.012, 4.06, -7.087], [-0.009, 3.966, -7.091], [-4.044, 8.087, -6.967], [0.052, 7.955, -6.978], [-4.01, 4.006, -6.847], [-6.062, 4.015, -5.689], [1.965, 4.012, -5.712], [2.057, 8.019, -5.71], [-1.958, 4.009, -5.687], [-1.996, 8.025, -5.708], [-2.006, 10.03, -4.14], [-6.018, 6.018, -4.14], [2.006, 6.018, -4.14], [-2.006, 2.006, -4.14], [-2.006, 6.018, -4.14], [0.0, 10.03, -2.588], [-4.012, 6.018, -2.588], [-4.012, 10.03, -2.588], [0.0, 2.006, -2.588], [0.0, 6.018, -2.588], [-4.012, 4.012, -1.294], [-4.012, 8.024, -1.294], [0.0, 0.0, -1.294], [0.0, 4.012, -1.294], [0.0, 8.024, -1.294], [-6.018, 4.012, 0.0], [2.006, 4.012, 0.0], [2.006, 8.024, 0.0], [-2.006, 4.012, 0.0], [-2.006, 8.024, 0.0], [-2.006, 10.03, 1.552], [-6.018, 6.018, 1.552], [2.006, 6.018, 1.552], [-2.006, 2.006, 1.552], [-2.006, 6.018, 1.552], [0.0, 10.03, 3.104], [-4.012, 6.018, 3.104], [-4.012, 10.03, 3.104], [0.0, 2.006, 3.104], [0.0, 6.018, 3.104], [-4.012, 4.012, 4.398], [-4.012, 8.024, 4.398], [0.0, 0.0, 4.398], [0.0, 4.012, 4.398], [0.0, 8.024, 4.398], [-6.021, 3.985, 5.697], [2.01, 4.033, 5.686], [2.006, 8.004, 5.707], [-2.009, 4.014, 5.688], [-2.003, 8.028, 5.695], [-1.977, 6.019, 7.245], [-2.038, 10.011, 7.284], [-6.006, 6.021, 7.199], [-2.029, 2.005, 7.238], [2.025, 6.007, 7.297], [0.013, 2.029, 8.723], [0.004, 5.958, 8.83], [-4.008, 6.023, 8.752], [-4.014, 9.984, 8.885], [-0.016, 10.034, 8.806], [-0.017, 3.929, 10.142], [-3.947, 4.06, 10.063], [-4.025, 12.113, 10.026], [0.02, 7.996, 10.027], [-4.032, 7.913, 10.166], [1.966, 3.943, 11.671], [-2.004, 3.996, 11.496], [-6.004, 4.115, 11.426], [2.044, 8.037, 11.428], [-2.013, 8.01, 11.607], [0.001, 6.054, 12.505], [-3.803, 1.937, 12.369], [0.028, 2.014, 12.948], [-4.146, 10.056, 12.296], [-3.99, 5.848, 12.909], [-5.961, 3.436, 14.01], [0.625, 7.54, 15.768], [-6.127, 5.557, 15.513], [-1.313, 5.1, 15.24], [-2.074, 8.393, 14.656], [1.835, 4.366, 15.319], [-0.467, 2.795, 17.094], [-3.551, 2.909, 16.017], [-4.246, 11.404, 16.08], [-3.698, 6.382, 16.956], [-1.802, 9.336, 18.601], [1.65, 8.668, 18.62], [-3.533, 4.26, 20.358], [1.633, 0.961, 18.409], [-0.348, 5.687, 18.409], [-2.518, 11.391, 22.391], [-0.301, 2.555, 20.777], [-1.844, 7.22, 21.688], [2.916, 4.457, 19.771], [1.822, 7.026, 21.824]]}}, {"contact_face": "(110)", "contact_strains_percent": [1.9, -3.9], "area_angstrom2": 64.4, "formula": "Al16Ca22In19P38", "electron_barrier_eV": 0.27, "hole_barrier_eV": 1.96, "interface_energy_J_per_m2": -2.31, "rough_electron_barriers_at_the_semiconductors_upper_and_lower_faces_from_the_field_in_its_middle_eV": [0.49, 0.05], "k_mesh": [6, 2, 1], "largest_force_eV_per_angstrom": 0.074, "relaxation_settled": true, "thickest_mixed_layer_angstrom": 6.7, "contact_atoms": 22, "contact_atoms_over_3.6_angstrom_from_the_semiconductors": 1, "structure_from_the_learned_potential": {"lattice_angstrom": [[4.012, 4.012, 0.0], [-8.024, 8.024, 0.0], [2.267, 0.693, 36.858]], "species": ["P", "Ca", "P", "Ca", "Ca", "Ca", "P", "Ca", "Ca", "P", "P", "In", "In", "In", "Ca", "In", "P", "P", "P", "P", "Al", "Al", "Al", "Al", "P", "P", "P", "P", "In", "In", "In", "In", "P", "P", "P", "P", "Al", "Al", "Al", "Al", "P", "P", "P", "P", "In", "In", "In", "In", "P", "P", "P", "P", "Al", "Al", "Al", "Al", "P", "P", "P", "P", "In", "In", "In", "In", "P", "P", "P", "P", "Al", "Al", "Al", "Al", "P", "P", "P", "P", "Ca", "Ca", "Ca", "Ca", "In", "In", "Ca", "Ca", "P", "In", "Ca", "Ca", "Ca", "Ca", "Ca", "Ca", "Ca", "Ca", "Ca"], "cartesian_positions_angstrom": [[-4.082, 7.702, -15.51], [-6.061, 9.692, -14.745], [-0.138, 7.474, -16.026], [-2.198, 5.555, -15.039], [-4.147, 7.517, -12.544], [-4.09, 11.676, -12.298], [-5.997, 9.548, -11.864], [-0.139, 7.548, -12.513], [-0.042, 3.681, -12.066], [-2.175, 5.559, -12.261], [1.977, 5.729, -12.371], [-2.063, 9.345, -10.425], [-2.092, 6.553, -9.837], [-2.0, 1.656, -9.799], [-5.971, 8.043, -9.24], [2.1, 2.932, -9.627], [-3.894, 9.994, -8.342], [0.045, 2.017, -8.293], [-4.128, 5.996, -8.412], [-0.048, 6.034, -8.367], [-3.91, 7.961, -6.956], [0.02, 8.043, -7.066], [-0.05, 4.052, -7.01], [-4.051, 12.003, -6.916], [-1.942, 8.019, -5.696], [-5.988, 8.031, -5.722], [1.962, 4.011, -5.704], [-2.028, 4.018, -5.712], [-2.006, 6.018, -4.14], [-2.006, 10.03, -4.14], [2.006, 2.006, -4.14], [2.006, 6.018, -4.14], [0.0, 6.018, -2.588], [-4.012, 6.018, -2.588], [-4.012, 10.03, -2.588], [0.0, 2.006, -2.588], [0.0, 8.024, -1.294], [-4.012, 8.024, -1.294], [0.0, 0.0, -1.294], [0.0, 4.012, -1.294], [-2.006, 8.024, 0.0], [-6.018, 8.024, 0.0], [2.006, 4.012, 0.0], [-2.006, 4.012, 0.0], [-2.006, 6.018, 1.552], [-2.006, 10.03, 1.552], [2.006, 2.006, 1.552], [2.006, 6.018, 1.552], [0.0, 6.018, 3.104], [-4.012, 6.018, 3.104], [-4.012, 10.03, 3.104], [0.0, 2.006, 3.104], [0.0, 8.024, 4.398], [-4.012, 8.024, 4.398], [0.0, 0.0, 4.398], [0.0, 4.012, 4.398], [-2.009, 8.027, 5.713], [-6.014, 8.008, 5.7], [2.01, 4.001, 5.702], [-2.01, 4.007, 5.698], [-2.006, 10.033, 7.262], [-2.004, 2.001, 7.233], [2.016, 1.988, 7.232], [-2.035, 6.011, 7.238], [-0.018, 5.985, 8.772], [-4.021, 6.005, 8.848], [-4.016, 10.023, 8.828], [0.015, 1.983, 8.785], [0.034, 7.954, 10.07], [-0.023, 3.988, 10.054], [-3.97, 8.033, 10.113], [-4.095, 12.045, 10.09], [-2.003, 3.94, 11.46], [-6.048, 8.026, 11.484], [-1.996, 8.004, 11.647], [1.991, 4.039, 11.574], [-0.091, 5.874, 12.603], [-3.902, 5.918, 12.386], [0.035, 2.084, 12.593], [-4.149, 10.105, 12.62], [-2.843, 4.585, 15.248], [-5.743, 7.77, 14.161], [-1.97, 8.161, 14.783], [1.829, 5.423, 15.604], [-0.37, 3.667, 15.066], [-3.69, 10.88, 16.292], [-0.879, 4.075, 17.999], [-4.354, 6.84, 16.758], [1.376, 1.866, 16.231], [-0.045, 7.624, 18.818], [-2.839, 9.356, 18.897], [2.611, 4.278, 19.035], [-3.736, 6.308, 21.222], [1.955, 0.632, 19.487], [0.14, 2.438, 21.748]]}, "structure_relaxed_in_r2scan": {"lattice_angstrom": [[4.012, 4.012, 0.0], [-8.024, 8.024, 0.0], [2.26, 0.75, 36.948]], "species": ["P", "Ca", "P", "Ca", "Ca", "Ca", "P", "Ca", "Ca", "P", "P", "In", "In", "In", "Ca", "In", "P", "P", "P", "P", "Al", "Al", "Al", "Al", "P", "P", "P", "P", "In", "In", "In", "In", "P", "P", "P", "P", "Al", "Al", "Al", "Al", "P", "P", "P", "P", "In", "In", "In", "In", "P", "P", "P", "P", "Al", "Al", "Al", "Al", "P", "P", "P", "P", "In", "In", "In", "In", "P", "P", "P", "P", "Al", "Al", "Al", "Al", "P", "P", "P", "P", "Ca", "Ca", "Ca", "Ca", "In", "In", "Ca", "Ca", "P", "In", "Ca", "Ca", "Ca", "Ca", "Ca", "Ca", "Ca", "Ca", "Ca"], "cartesian_positions_angstrom": [[-4.031, 7.618, -15.588], [-6.022, 9.644, -14.803], [-0.122, 7.436, -15.916], [-2.15, 5.482, -15.126], [-4.182, 7.469, -12.679], [-4.085, 11.624, -12.343], [-5.989, 9.494, -11.824], [-0.165, 7.501, -12.676], [-0.055, 3.621, -12.235], [-2.21, 5.518, -12.276], [1.952, 5.671, -12.372], [-2.075, 9.344, -10.41], [-2.112, 6.514, -9.882], [-2.024, 1.724, -9.822], [-5.955, 8.05, -9.228], [2.06, 2.964, -9.632], [-3.914, 10.009, -8.312], [0.025, 2.01, -8.274], [-4.123, 6.02, -8.369], [-0.074, 6.043, -8.347], [-3.912, 7.98, -6.937], [0.02, 8.05, -7.058], [-0.057, 4.048, -7.015], [-4.058, 12.003, -6.908], [-1.941, 8.022, -5.682], [-5.994, 8.028, -5.71], [1.951, 4.016, -5.695], [-2.029, 4.016, -5.699], [-2.006, 6.018, -4.14], [-2.006, 10.03, -4.14], [2.006, 2.006, -4.14], [2.006, 6.018, -4.14], [0.0, 6.018, -2.588], [-4.012, 6.018, -2.588], [-4.012, 10.03, -2.588], [0.0, 2.006, -2.588], [0.0, 8.024, -1.294], [-4.012, 8.024, -1.294], [0.0, 0.0, -1.294], [0.0, 4.012, -1.294], [-2.006, 8.024, 0.0], [-6.018, 8.024, 0.0], [2.006, 4.012, 0.0], [-2.006, 4.012, 0.0], [-2.006, 6.018, 1.552], [-2.006, 10.03, 1.552], [2.006, 2.006, 1.552], [2.006, 6.018, 1.552], [0.0, 6.018, 3.104], [-4.012, 6.018, 3.104], [-4.012, 10.03, 3.104], [0.0, 2.006, 3.104], [0.0, 8.024, 4.398], [-4.012, 8.024, 4.398], [0.0, 0.0, 4.398], [0.0, 4.012, 4.398], [-2.009, 8.022, 5.7], [-6.015, 7.999, 5.685], [2.007, 3.997, 5.687], [-2.011, 4.007, 5.678], [-2.002, 10.024, 7.271], [-2.018, 2.002, 7.227], [2.016, 1.978, 7.23], [-2.035, 6.001, 7.24], [-0.022, 5.977, 8.757], [-4.012, 5.978, 8.831], [-4.02, 10.006, 8.804], [-0.001, 1.98, 8.743], [0.023, 7.935, 10.075], [-0.027, 3.968, 10.03], [-4.0, 8.005, 10.09], [-4.088, 12.041, 10.049], [-2.009, 3.907, 11.436], [-6.066, 8.005, 11.415], [-1.989, 7.998, 11.618], [1.975, 4.02, 11.493], [-0.156, 5.79, 12.644], [-3.88, 5.926, 12.452], [0.035, 2.04, 12.638], [-4.176, 10.072, 12.577], [-2.605, 4.9, 15.412], [-5.829, 7.793, 14.133], [-1.929, 8.279, 14.814], [1.692, 5.626, 15.783], [-0.323, 3.668, 15.078], [-3.654, 10.947, 16.473], [-0.802, 4.051, 18.214], [-4.39, 6.935, 16.765], [1.43, 1.908, 16.235], [0.001, 7.722, 18.804], [-2.817, 9.352, 18.959], [2.623, 4.286, 19.134], [-3.746, 6.342, 21.268], [1.974, 0.628, 19.493], [0.176, 2.434, 21.784]]}}], "notes_on_the_results": {"notes": ["in cell 2 the two interfaces together are rich in the semiconductor's anions, as the search could choose among a face's endings and add atoms; a real contact with fewer to draw on could have another barrier", "at electron barriers under 0.08 eV the Fermi level is inside r²SCAN's own conduction band, whose electrons may hold the barrier up", "in all of its cells the two crystals have mixed, so the interface isn't abrupt: the barrier there is that of the mixed layer found, and not of the contact's own crystal and face, and the interface energy includes the heat of that reaction, as far as this thin cell and short search let it go", "the search could add or remove atoms at the chemical potentials given, as if from a reservoir, and the interface energy includes what that gained; had the two crystals been their only source, with pure elements left over or the alloy's proportions shifted, the same cells would give −2.27 J/m², or less if those elements reacted in turn", "in cells 1 and 2 the thin contact has sheared, changed its structure or lost its order, as most atoms in its middle have left its crystal's sites, and the interface energy includes what that gained", "along (001) this ordered alloy is a stack of pure planes, and the search tried only three of each face's four endings, so which parent compound's layer meets the contact, and a surplus of up to a plane, may come from that limit or from only a slight preference"]}, "run_times": ["structure search with the learned potential PET-MAD, 3 runs (93 to 121 atoms): 503 to 646 s each on 16 vCPUs (AMD EPYC).", "r²SCAN relaxation of a contact's cell in our DFT code, 2 runs (95 to 121 atoms): 93 to 96 s each on 16 vCPUs (AMD EPYC).", "r²SCAN single point of a contact's cell in our DFT code, 2 runs (95 to 121 atoms): 56 to 89 s each on 16 vCPUs (AMD EPYC).", "r²SCAN single point of the bulk semiconductor in our DFT code (4 atoms): 7 s on 16 vCPUs (Intel Xeon).", "r²SCAN single points of the bulk references in our DFT code, 4 runs (1 to 4 atoms): 3 to 11 s each on 8 vCPUs (AMD EPYC, Intel Xeon).", "r²SCAN single points of the bulk references in our DFT code (1 atoms): 5 s on 16 vCPUs (AMD EPYC)."]}